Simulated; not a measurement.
{"formula": "Na2CaHfSe4", "space_group": "P2/m", "property": "electric field gradients and quadrupole couplings", "method": {"name": "r²SCAN", "program": "dft", "known_error": "In our tests on 74 crystals, 83 quadrupole couplings of various elements lay typically 10% from the measured ones, and within 25% four times in five, though small ones can be far off."}, "notes": ["The gradients are for atoms at rest. Vzz is the tensor's principal value of largest size. A coupling is the size of eQVzz/h, for the isotope's tabulated quadrupole moment Q (Stone, IAEA, INDC(NDS)-0833, 2021). A site's number counts its element's sites in the structure's order.", "Spin–orbit coupling is left out, which can move the gradients at and beside Hf. In our tests it moved some heavy elements' by next to nothing, and Bi's in Bi₂Se₃ by over half.", "The remaining notes are on the crystal's structure and ground state.", "The gap in r²SCAN is typically 20 to 30% too narrow, by our tests."], "caution": "Some of these results are doubtful; see the notes after them.", "values": {"sites": {"Na1": {"Vzz_1e21_V_per_m2": 0.161, "asymmetry": 0.37, "Vzz_axis": "along b", "isotope": "23Na", "quadrupole_coupling_size_MHz": 0.404, "highest_NQR_line_MHz": 0.207}, "Na2": {"Vzz_1e21_V_per_m2": -0.26, "asymmetry": 0.83, "Vzz_axis": "at 59° to its shortest bond (to Se)", "isotope": "23Na", "quadrupole_coupling_size_MHz": 0.653, "highest_NQR_line_MHz": 0.362}, "Ca": {"Vzz_1e21_V_per_m2": 0.91, "asymmetry": 0.74, "isotope": "43Ca", "quadrupole_coupling_size_MHz": 0.897, "highest_NQR_line_MHz": 0.181}, "Hf": {"Vzz_1e21_V_per_m2": -15.7, "asymmetry": 0.16, "isotope": "177Hf", "quadrupole_coupling_size_MHz": 1276, "highest_NQR_line_MHz": 273}, "Se1": {"Vzz_1e21_V_per_m2": 6.89, "asymmetry": 0.48}, "Se2": {"Vzz_1e21_V_per_m2": -11.3, "asymmetry": 0.33}}}, "structure": {"cell": {"a": 7.076, "b": 4.012, "c": 7.245, "beta": 108.17}, "sites": [["Na", "1a", 0, 0, 0], ["Na", "1e", 0.5, 0.5, 0], ["Ca", "1f", 0, 0.5, 0.5], ["Hf", "1g", 0.5, 0, 0.5], ["Se", "2m", 0.2673, 0, 0.7269], ["Se", "2n", 0.2782, 0.5, 0.2782]], "relaxed_in": "r²SCAN", "starting_structure": "a calculated one from the Alexandria database"}, "ground_state": {"method": "r²SCAN", "program": "dft", "energy_above_hull_meV_per_atom": 31, "magnetic_order": "none"}, "notes_on_the_results": {"notes": ["Where the asymmetry is near 1, Vzz's sign and axis say little."]}, "run_times": {"this_property": ["r²SCAN single point with electric field gradients (8 atoms, 200 k-points): 29 s on 4 vCPUs (Intel Xeon)."]}}